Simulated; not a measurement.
{"material": "Hf2In5", "space_group": "P4/mbm (127)", "method": "Plane-wave PAW DFT in our DFT code, on a perfect, fully ordered crystal, which may really be disordered, or stable only at another pressure or temperature. The main method, r²SCAN, relaxed it at 0 K within its space group, and searched its primitive cell for a lower electronic or magnetic state. Its Fermi surface is in r²SCAN, PBEsol, LAK (the meta-GGA of Lebeda, Aschebrock and Kümmel), HSE06 and r²SCAN with spin–orbit coupling, all from that structure and any moments, with no further search. Spin–orbit coupling is left out unless it's named. The interpolated bands were cut into sheets at a row of energies, for a thermal mean at 295 K, and Chambers's formula was summed over the electrons' semiclassical orbits on them, without magnetic breakdown. Except in any section on phonons, the scattering isn't calculated. Every state is assumed to have either the same mean free path λ or the same relaxation time, whose size then cancels from the weak-field Hall coefficient. In r²SCAN, PBEsol, LAK, HSE06 and r²SCAN with spin–orbit coupling the sheets are the program's coarser ones, since the run with the usual ones failed. The Hall tensors for assumed scattering in r²SCAN, PBEsol, LAK, HSE06 and r²SCAN with spin–orbit coupling, at 295 K, and any bands' parts of them, come instead from further runs, in which our own code summed the weak-field limit of Chambers's formula over the sheets' triangles, with no orbits. Those sheets were cut at the usual accuracy, though in LAK, HSE06 and r²SCAN with spin–orbit coupling without the program's optional refinement.", "definitions": "The Hall tensor R is that of E = (R B) × J, and is negative for electrons. Its mean is a third of its trace. The Hall density is 1/|eR|, from that mean, and counts the carriers only for a single round pocket. ρλ is the resistivity times an equal path, and its mean is that of the mean conductivity. The Hall mobility is the size of the mean R over the mean resistivity, so in an anisotropic metal it mixes directions. It's left out where the anisotropy is extreme, or puts it above the mobility for every choice of axes. The ballistic conductance is per area of the named plane. x lies along a, y in the plane of a and b, and z at right angles to both.", "tests": "Our tests, as shares of a Hall tensor's largest component (or of 0.5e-10 m³/C, if that is more), for assumed scattering: in the main method, finer meshes and sheets moved about 4,000 metals' tensors at 0 K by a median 0.3%, about one in 100 by over 10%, and the worst by 56%. Our own sum over the triangles stands in for the orbits where the usual sheets failed, where ρλ differs over tenfold between directions, or where the tensors at 0 and 295 K lie very far apart. In PBEsol, VASP with BoltzTraP2 repeated 131 cells of up to 8 atoms within a median 2.5% for equal paths and 5% for equal times, though a tenth were over about 20% off, and the worst 73%. The finer settings moved the mean transverse magnetoresistance at 100 T nm by a median 0.3% of itself and up to 20%, where it's over 0.001%. HSE06's k-mesh is twice as coarse as the others', and neither it nor the phonons' meshes were tested.", "lab_check": "Our Hall coefficients missed their lab check, which was fixed beforehand for equal paths. In 15 nonmagnetic compounds at room temperature, two of them silicides and none an aluminide, the main method's differed from the measured ones by a median 59%, with one sign wrong, and 5 of 14 elements' signs were wrong too. For equal times the compounds' differed by 57%, with no sign wrong. With the phonons' own scattering they differed by 39%, with no sign wrong, in the 14 that gave a value. Most of the measurements are of films or were read off figures, and three doubtful ones were left out. Other studies of three of our worst misses, which we looked for only afterwards, differ from those used by up to tenfold and lie nearer to ours, so these figures may overstate our errors up to twofold.", "doubts": ["Some of these results are doubtful; see the notes after them."], "with_the_phonons'_scattering": "Its phonons weren't calculated, so its stability is unchecked too.", "Hall_coefficient_at_295_K_for_assumed_scattering_1e-10_m3_C": {"r²SCAN": {"equal_mean_free_paths": {"field along a": 9.51, "field along c": 1.15, "mean": 6.72}, "equal_relaxation_times": {"field along a": 6.61, "field along c": 2.77, "mean": 5.33}}, "PBEsol": {"equal_mean_free_paths": {"field along a": 10.0, "field along c": 2.08, "mean": 7.36}, "equal_relaxation_times": {"field along a": 6.76, "field along c": 3.8, "mean": 5.77}}, "LAK": {"equal_mean_free_paths": {"field along a": 8.93, "field along c": 3.52, "mean": 7.13}, "equal_relaxation_times": {"field along a": 6.22, "field along c": 3.52, "mean": 5.32}}, "HSE06": {"equal_mean_free_paths": {"field along a": 9.55, "field along c": 2.02, "mean": 7.04}, "equal_relaxation_times": {"field along a": 6.64, "field along c": 2.88, "mean": 5.39}}, "r²SCAN with spin–orbit coupling": {"equal_mean_free_paths": {"field along a": 9.56, "field along c": 1.46, "mean": 6.86}, "equal_relaxation_times": {"field along a": 6.15, "field along c": 5.11, "mean": 5.8}}}, "its_mean_for_equal_paths": {"sign": "All 5 methods with a value have it positive, though they share that assumption.", "range_across_methods_1e-10_m3_C": 0.64, "as_percent_of_their_mean_size": 9.1}, "from_that_mean": {"r²SCAN": {"sign": "as of holes", "Hall_density_1e22_per_cm3": 0.929, "Hall_density_per_atom": 0.216, "Hall_mobility_for_each_nm_of_path_cm2_V_s": 3.12}, "PBEsol": {"sign": "as of holes", "Hall_density_1e22_per_cm3": 0.848, "Hall_density_per_atom": 0.197, "Hall_mobility_for_each_nm_of_path_cm2_V_s": 3.42}, "LAK": {"sign": "as of holes", "Hall_density_1e22_per_cm3": 0.875, "Hall_density_per_atom": 0.203, "Hall_mobility_for_each_nm_of_path_cm2_V_s": 3.28}, "HSE06": {"sign": "as of holes", "Hall_density_1e22_per_cm3": 0.886, "Hall_density_per_atom": 0.206, "Hall_mobility_for_each_nm_of_path_cm2_V_s": 3.21}, "r²SCAN with spin–orbit coupling": {"sign": "as of holes", "Hall_density_1e22_per_cm3": 0.91, "Hall_density_per_atom": 0.212, "Hall_mobility_for_each_nm_of_path_cm2_V_s": 3.12}}, "by_band_in_r²SCAN_for_equal_paths": {"about": "The bands near the Fermi level, upwards in energy, but for those with next to no part. Two that a screw axis sticks together on a face of the zone count as one.", "bands": [{"percent_of_the_conductivity": 1.1, "part_of_the_mean_Hall_coefficient_1e-10_m3_C": 1.37}, {"percent_of_the_conductivity": 46.6, "part_of_the_mean_Hall_coefficient_1e-10_m3_C": 5.09}, {"percent_of_the_conductivity": 51.7, "part_of_the_mean_Hall_coefficient_1e-10_m3_C": 1.21}, {"percent_of_the_conductivity": 0.6, "part_of_the_mean_Hall_coefficient_1e-10_m3_C": -0.948}]}, "magnetoresistance": {"about": "The rise of the resistivity in a field, in % and to no finer than 0.001, for equal paths. It depends only on the field times the path. A mean is over fields and currents along x, y and z. These values have no lab check.", "transverse_mean": {"r²SCAN": {"100 T nm": 4.0, "1000 T nm": 86.0}, "PBEsol": {"100 T nm": 4.8, "1000 T nm": 99.0}, "LAK": {"100 T nm": 3.6, "1000 T nm": 78.0}, "HSE06": {"100 T nm": 3.5, "1000 T nm": 79.0}, "r²SCAN with spin–orbit coupling": {"100 T nm": 5.3, "1000 T nm": 110.0}}, "longitudinal_mean": {"r²SCAN": {"100 T nm": 2.7, "1000 T nm": 42.0}, "PBEsol": {"100 T nm": 2.8, "1000 T nm": 42.0}, "LAK": {"100 T nm": 2.6, "1000 T nm": 40.0}, "HSE06": {"100 T nm": 2.5, "1000 T nm": 39.0}, "r²SCAN with spin–orbit coupling": {"100 T nm": 2.1, "1000 T nm": 33.0}}, "in_r²SCAN_at_100_T_nm": {"field along x": {"current along x": 4.0, "current along y": 8.3, "current along z": 0.88}, "field along y": {"current along x": 8.3, "current along y": 4.0, "current along z": 0.88}, "field along z": {"current along x": 2.9, "current along y": 2.9, "current along z": 0.18}}}, "Fermi_surface": {"r²SCAN": {"rho_lambda_1e-16_ohm_m2": {"along a": 45.7, "along c": 10.5, "mean": 21.5}, "mean_speed_1e5_m_s": 5.1, "ballistic_conductance_1e15_S_m2": {"(001)": 0.549, "(100)": 0.217, "(110)": 0.206, "(101)": 0.531, "(111)": 0.514}}, "PBEsol": {"rho_lambda_1e-16_ohm_m2": {"along a": 47.7, "along c": 10.3, "mean": 21.5}, "mean_speed_1e5_m_s": 4.69, "ballistic_conductance_1e15_S_m2": {"(001)": 0.558, "(100)": 0.212, "(110)": 0.203, "(101)": 0.539, "(111)": 0.521}}, "LAK": {"rho_lambda_1e-16_ohm_m2": {"along a": 45.8, "along c": 10.6, "mean": 21.7}, "mean_speed_1e5_m_s": 5.32, "ballistic_conductance_1e15_S_m2": {"(001)": 0.542, "(100)": 0.217, "(110)": 0.206, "(101)": 0.525, "(111)": 0.508}}, "HSE06": {"rho_lambda_1e-16_ohm_m2": {"along a": 45.9, "along c": 10.7, "mean": 21.9}, "mean_speed_1e5_m_s": 5.75, "ballistic_conductance_1e15_S_m2": {"(001)": 0.537, "(100)": 0.217, "(110)": 0.206, "(101)": 0.519, "(111)": 0.503}}, "r²SCAN with spin–orbit coupling": {"rho_lambda_1e-16_ohm_m2": {"along a": 49.2, "along c": 10.4, "mean": 22.0}, "mean_speed_1e5_m_s": 4.93, "ballistic_conductance_1e15_S_m2": {"(001)": 0.546, "(100)": 0.206, "(110)": 0.196, "(101)": 0.528, "(111)": 0.511}}}, "at_0_K": {"Hall_coefficient_1e-10_m3_C": {"r²SCAN": {"equal_mean_free_paths": {"field along a": 9.36, "field along c": 2.86, "mean": 7.2}, "equal_relaxation_times": {"field along a": 6.68, "field along c": 3.04, "mean": 5.47}}}, "largest_change_of_a_component_with_finer_meshes_and_sheets_in_r²SCAN": {"equal_mean_free_paths": {"1e-10_m3_C": 0.096, "percent_of_the_largest_component": 1.0}, "equal_relaxation_times": {"1e-10_m3_C": 0.034, "percent_of_the_largest_component": 0.5}}}, "copper_calculated_likewise": {"Hall_coefficient_at_295_K_1e-10_m3_C": {"with_the_phonons'_scattering": {"r²SCAN": -0.399, "PBEsol": -0.389, "RPBE": -0.477}, "equal_mean_free_paths": {"r²SCAN": -0.357, "PBEsol": -0.358, "LAK": -0.35, "HSE06": -0.375}, "equal_relaxation_times": {"r²SCAN": -0.452, "PBEsol": -0.453, "LAK": -0.444, "HSE06": -0.472}}, "transverse_magnetoresistance_at_100_T_nm_percent": {"r²SCAN": 0.027, "PBEsol": 0.027, "LAK": 0.027, "HSE06": 0.028}}, "structure_in_r²SCAN": {"conventional_cell": {"lengths_A": [10.3186, 10.3186, 3.0559], "angles_deg": [90.0, 90.0, 90.0]}, "primitive_vectors_A": [[10.3186, 0.0, 0.0], [0.0, 10.3186, 0.0], [0.0, 0.0, 3.0559]], "fractional_sites": [["Hf", 0.18, 0.68, 0.0], ["Hf", 0.82, 0.32, 0.0], ["Hf", 0.32, 0.18, 0.0], ["Hf", 0.68, 0.82, 0.0], ["In", 0.0, 0.5, 0.5], ["In", 0.5, 0.0, 0.5], ["In", 0.0618, 0.2086, 0.5], ["In", 0.9382, 0.7914, 0.5], ["In", 0.7914, 0.0618, 0.5], ["In", 0.2086, 0.9382, 0.5], ["In", 0.4382, 0.7086, 0.5], ["In", 0.5618, 0.2914, 0.5], ["In", 0.7086, 0.5618, 0.5], ["In", 0.2914, 0.4382, 0.5]]}, "notes_on_the_results": {"doubts": ["In HSE06 the program warned of a possible lower state, with a gap or unpaired spins, though true metals can get that warning too. None was searched for.", "In r²SCAN its ρλ differs 4.4-fold between directions, so a polycrystal's Hall coefficient can lie far from this mean."]}, "run_times": ["relaxation of the crystal in our DFT code, with no result as it ran out of memory: 398 s on 32 vCPUs (AMD EPYC).", "r²SCAN relaxation of the crystal, with a search for lower electronic states, in our DFT code (14 atoms): 93 s on one H100.", "r²SCAN Fermi sheets at 295 K, with their orbits in a magnetic field, in our DFT code, in which at least one calculation stopped for want of memory: 126 s on 16 vCPUs (AMD EPYC 9R45).", "r²SCAN Fermi sheets at 295 K, with their orbits in a magnetic field, in our DFT code (14 atoms): 167 s on 16 vCPUs (AMD EPYC 9755).", "r²SCAN Fermi sheets at 0 K, with their orbits in a magnetic field, in our DFT code, 2 runs (14 atoms): 52 to 128 s each on 16 vCPUs (AMD EPYC 9755, Intel Xeon).", "PBEsol Fermi sheets at 295 K, with their orbits in a magnetic field, in our DFT code, in which at least one calculation stopped for want of memory: 77 s on 16 vCPUs (Intel Xeon).", "PBEsol Fermi sheets at 295 K, with their orbits in a magnetic field, in our DFT code (14 atoms): 70 s on 16 vCPUs (AMD EPYC 9755).", "LAK Fermi sheets at 295 K, with their orbits in a magnetic field, in our DFT code, in which at least one calculation stopped for want of memory: 66 s on 16 vCPUs (AMD EPYC).", "LAK Fermi sheets at 295 K, with their orbits in a magnetic field, in our DFT code (14 atoms): 172 s on 16 vCPUs (AMD EPYC 9755).", "HSE06 Fermi sheets at 295 K, with their orbits in a magnetic field, in our DFT code, in which at least one calculation stopped for want of memory: 268 s on 16 vCPUs (Intel Xeon).", "HSE06 Fermi sheets at 295 K, with their orbits in a magnetic field, in our DFT code (14 atoms): 63 s on 16 vCPUs (AMD EPYC).", "r²SCAN with spin–orbit coupling Fermi sheets at 295 K, with their orbits in a magnetic field, in our DFT code, in which at least one calculation stopped for want of memory: 1,688 s on 16 vCPUs (Intel Xeon).", "r²SCAN with spin–orbit coupling Fermi sheets at 295 K, with their orbits in a magnetic field, in our DFT code (14 atoms): 165 s on 16 vCPUs (AMD EPYC).", "r²SCAN Fermi sheets at 295 K, for the sum over their triangles, in our DFT code (14 atoms): 821 s on 16 vCPUs (Intel Xeon).", "PBEsol Fermi sheets at 295 K, for the sum over their triangles, in our DFT code, 2 runs (14 atoms): 64 to 219 s each on 16 vCPUs (AMD EPYC).", "LAK Fermi sheets at 295 K, for the sum over their triangles, in our DFT code (14 atoms): 77 s on 16 vCPUs (AMD EPYC).", "HSE06 Fermi sheets at 295 K, for the sum over their triangles, in our DFT code (14 atoms): 182 s on 16 vCPUs (AMD EPYC).", "r²SCAN with spin–orbit coupling Fermi sheets at 295 K, for the sum over their triangles, in our DFT code, in which at least one calculation stopped for want of memory: 283 s on 16 vCPUs (AMD EPYC).", "r²SCAN with spin–orbit coupling Fermi sheets at 295 K, for the sum over their triangles, in our DFT code (14 atoms): 151 s on 32 vCPUs (AMD EPYC)."]}